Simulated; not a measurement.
{"formula": "Ba2SrIr", "space_group": "Cmcm", "property": "orbital make-up of the electronic states", "method": {"name": "r²SCAN+rVV10, with Löwdin's projections of the states", "program": "our DFT code", "known_error": "In our tests on 61 crystals, our DFT code and VASP agreed within 0.05 eV on a centre and 1 point on a share nine times in ten, but another choice of orbitals often changes a share by 10 to 60% of itself, and typically moves a centre by 0.1 eV, or by 0.3 for an early metal's d and 0.7 for a metal's p."}, "notes": ["Our DFT code projects the states on free atoms' orbitals, made orthogonal by Löwdin's method, and our own script averages over energy, so counts and shares are approximate.", "The values leave out spin–orbit coupling."], "caution": "Some of these results are doubtful; see the notes after them.", "structure": {"cell": {"a": 4.306, "b": 14.417, "c": 10.101}, "sites": [["Ba", "8f", 0, 0.1525, 0.0735], ["Sr", "4c", 0, 0.4069, 0.25], ["Ir", "4c", 0, 0.7604, 0.25]], "relaxed_in": "r²SCAN+rVV10", "starting_structure": "a calculated one from the Alexandria database"}, "values": {"filled_shells": null, "shares_at_the_fermi_level_percent": null}, "ground_state": {"method": "r²SCAN+rVV10", "program": "our DFT code", "energy_above_hull_meV_per_atom": 62, "magnetic_order": "ferromagnetic", "kind_of_order_is_decided_in_this_method": false}, "notes_on_the_results": {"notes": ["A run for this analysis departs from the ground state's: a moment differs by 0.19 μB. So one of the two isn't converged, or they are in different states. For that reason its figures, which follow, don't count as the crystal's values. Filled states per atom, of the shells that this analysis covers, with their centre, and in brackets their mean energies around the 10% and the 90% mark: Ba 5p, 6.0 electrons at −14.08 eV (−14.57 to −13.66); Ir 5d, 8.9 electrons at −1.83 eV (−2.14 to −1.44). Energies are from the Fermi level, and states are counted down to −12 eV, or −17 for Ba 5p. A shell may have gaps between its marks, and a little weight in a distant band can pull either one far out.", "A run for this analysis departs from the ground state's: a moment differs by 0.19 μB. So one of the two isn't converged, or they are in different states. For that reason its figures, which follow, don't count as the crystal's values. States at the Fermi level, per eV and per atom of each element: Ba 5d 0.628, Sr 4d 0.482 and Ir 5d 0.204. So the states there are 50% Ba 5d, 19% Sr 4d, 8% Ir 5d and 23% in other orbitals. The d shells of Ba and Sr are wide enough to take in part of their neighbours' states, so their shares can be too high. All the states, of both spins, per eV and atom: 0.629 at the Fermi level. Below it they average 0.609 over 0.3 eV and 0.569 over 1.5 eV, and above it 0.696 and 1.130. Within 1.5 eV of the Fermi level, and averaged over about 0.1 eV, that density is highest (1.54) at +1.40 eV. It is lowest (0.40) at −1.20 eV.", "The remaining notes are on the crystal's structure and ground state.", "Another structure of this formula, one from Alexandria in space group Immm, lies 32 meV per atom below the crystal.", "The magnetic order is undecided, since no order with opposed spins was tried. DFT often gives a metal weak moments that the real one lacks, so this one's may not be real."]}, "run_times": {"this_property": ["Our DFT code, r²SCAN+rVV10 single point with density of states, 8 runs (8 atoms, 1,792-point k-mesh for the density of states, spin-polarised): from 75 s (324 k-points) to 7.6 min (1,014 k-points) on 16 vCPUs, summing to 34 min.", "Of these, the runs added for the analysis of the shells (methods run: r²SCAN+rVV10) used 5.9 vCPU-hours.", "Of these, the runs added for the analysis of the Fermi level (methods run: r²SCAN+rVV10) used 3.2 vCPU-hours.", "A calculation may also rest on runs that weren't added for it."]}}